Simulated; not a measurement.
{"formula": "CaGa2O4", "space_group": "Fd-3m", "property": "lattice thermal conductivity", "of": {"temperature_K": 600}, "method": {"name": "the phonons' Boltzmann equation with three-phonon, four-phonon and isotope scattering, and wave-like tunnelling between branches, on forces from r²SCAN", "program": "The DFT code, phono3py 4.13 and FourPhonon 1.3, with our own scripts for the force constants", "known_error": "In our tests near 300 K, some in PBEsol, crystals that were too anharmonic for this method or had imaginary modes came out at 0.3 to 4 times the measured value."}, "notes": ["The crystal is taken as perfectly ordered, and any mixing of its elements on one kind of site, as in a solid solution, would usually lower the conductivity, and greatly if their masses differ widely.", "Wavevectors q are in the reciprocal axes of the conventional cell.", "The remaining notes are on the crystal's structure and ground state.", "The gap in r²SCAN is typically 20 to 30% too narrow, by our tests."], "caution": "Some of these results are doubtful; see the notes after them.", "structure": {"origin_choice": 2, "cell": {"a": 8.689}, "sites": [["Ca", "8a", 0.125, 0.125, 0.125], ["Ga", "16d", 0.5, 0.5, 0.5], ["O", "32e", 0.2685, 0.2685, 0.2685]], "relaxed_in": "r²SCAN", "starting_structure": "a calculated one from the Open Quantum Materials Database"}, "values": {"conductivity_W_per_m_K": null}, "ground_state": {"method": "r²SCAN", "program": "dft", "energy_above_hull_meV_per_atom": 93, "magnetic_order": "none"}, "notes_on_the_results": {"notes": ["The conductivity isn't settled, since at 600 K the calculated widths of its phonons are on average 10.6% of their frequencies, and we trust this perturbation theory only up to 8%. The fitted force constants give no imaginary phonon.", "The solution itself came to 3.49 W/(m K), as a mean over directions. That and the figures below may be far off, and count as no values. In our tests, crystals that were too anharmonic mostly came out at 0.4 to 0.9 times their measured conductivities, but CuI at 4 times. The force constants were fitted to the forces in 44 randomly displaced supercells, with Born charges found by perturbation theory with r²SCAN.", "The heat capacity is 3.30 MJ/(m³ K). In displacements as large as classical thermal motion's, the cubic forces are 21% of the harmonic ones. The strongest bonds set that figure, which says little of a loosely held atom. Over all the modes, most of which carry little heat, the phonons' widths are on average 10.6% of their frequencies. Four-phonon collisions make 9% of the scattering of those that carry the heat.", "Half of the heat is carried by phonons below 59 cm⁻¹, and nine tenths below 213, in a spectrum that reaches 717. Half is carried by free paths of over 14 nm, in modes that hold 0.62% of the heat capacity. Half is carried by phonons that are faster than 3.8 km/s, and half by those that live longer than 3.3 ps. These medians follow whichever modes still carry the heat, so more scattering can raise them.", "By frequency, in steps of 50 cm⁻¹ from zero, the shares of the heat are 30, 45, 10, 4, 4 and 3%, with 4% above 300. By branch, counted from the lowest at each wavevector, the first 6 carry 23, 30, 29, 1, 1 and 2%, and the other 36 together 14%.", "These are the 8 modes with the largest shares of the heat on this mesh of 729 wavevectors, each with its number of equivalent wavevectors, its frequency, speed and lifetime, and their joint share: branch 3 at q = (1/9, 1/9, 1/9), ×8, 54 cm⁻¹, 7.2 km/s, 12 ps, 12.9%; branch 3 at q = (2/9, 0, 0), ×6, 52 cm⁻¹, 6.1 km/s, 7.8 ps, 4.1%; branch 1 at q = (2/9, 0, 0), ×6, 34 cm⁻¹, 3.8 km/s, 20 ps, 4.0%; branch 2 at q = (2/9, 0, 0), ×6, 34 cm⁻¹, 3.8 km/s, 20 ps, 4.0%; branch 1 at q = (1/3, 1/9, 1/9), ×24, 43 cm⁻¹, 4.1 km/s, 5.4 ps, 4.0%; branch 3 at q = (1/3, 1/9, 1/9), ×24, 93 cm⁻¹, 5.9 km/s, 2.5 ps, 3.7%; branch 2 at q = (2/9, 2/9, 0), ×12, 49 cm⁻¹, 4.0 km/s, 9.6 ps, 3.7%; branch 3 at q = (2/9, 2/9, 0), ×12, 82 cm⁻¹, 6.0 km/s, 3.9 ps, 3.2%. The modes nearest Γ also stand for the longer waves that the mesh misses, so their shares, and those of the lowest frequencies, depend on the mesh.", "It would be 7% higher without four-phonon scattering, the same with one isotope of each element, and the same by relaxation times, which treat every collision as resisting the flow. Tunnelling between modes gives 29% of it, or 1.0 W/(m K), which is left out of the shares of the heat above. Our own correction for the longest sound waves, which phono3py's mesh samples poorly, gives 11% of the conductivity. In grains of 100 nm, whose walls scatter every phonon, it is 2.91 W/(m K), or 83% as much. That includes 0.97 W/(m K) of tunnelling, which was calculated again with the walls' scattering added to the modes' widths. Of the heat in those grains, tunnelling aside, half is carried below 75 cm⁻¹ and nine tenths below 239, and the lowest three branches carry 77%. Tunnelling isn't calculated again for the mean values without four-phonon scattering and with one isotope of each element, but is held at 1.0 W/(m K).", "By the fitted force constants, the lowest optical mode at Γ is 144 cm⁻¹, with 95% of its kinetic energy on Ga; and the lowest mode of the waves that double the cell, at L, is 68 cm⁻¹, moving the atoms mostly across the wavevector, with 61% of its kinetic energy on Ga, 27% on O and 12% on Ca. A mode can be low because its atoms are heavy, so these shares needn't show which atom is held most loosely.", "At 600 K its phonons are strongly damped. Heat then also shifts their frequencies, which is left out, and can change the value by a third or more.", "A separate calculation of its harmonic spectrum, by frozen waves, found no imaginary mode at its own wavevectors.", "The remaining notes are on the crystal's structure and ground state.", "The crystal lies 93 meV per atom above another structure of this formula, a measured one (COD 2002270) in space group Pna2_1."]}, "run_times": {"this_property": ["Drawing of randomly displaced supercells: 1 s on 4 vCPUs (AMD EPYC).", "r²SCAN single point, 30 runs: from 16 s (42 atoms, 4 k-points) to 40 s (42 atoms, 12 k-points) on 4 vCPUs (Intel Xeon), summing to 15 min.", "r²SCAN single point, 18 runs: from 9 s (56 atoms, 2×2×2 k-mesh) to 31 s (70 atoms, 12 k-points) on 16 vCPUs (Intel Xeon), summing to 4.3 min.", "r²SCAN DFPT permittivity and Born charges with their ground state (14 atoms, 4×4×4 k-mesh, further k-points of its own for the field's response): 25 s on 4 vCPUs (Intel Xeon).", "phono3py and FourPhonon, phonon Boltzmann transport with three-phonon scattering and randomly sampled four-phonon processes, after a fit of force constants to given forces (14 atoms, 729 three-phonon q-points): 88 s on 16 vCPUs (Intel Xeon).", "Together these used 2.6 vCPU-hours."]}}